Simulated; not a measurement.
{"formula": "Rb3PdF5", "space_group": "P4/mbm", "property": "effective masses", "method": {"name": "r²SCAN without spin–orbit coupling or phonons, as the bare bands' conductivity masses, averaged over each edge's carriers at 300 K", "program": "The DFT code and BoltzTraP2 26.3.1"}, "notes": ["A carrier's mass is the harmonic mean over directions.", "The distance to the next band is the least at one k-point, among the states within 0.1 eV of the edge.", "A density-of-states mass gives the effective density of states at 300 K, and can lie under the conductivity mass where a band isn't parabolic.", "Values are capped at 50 mₑ. A heavier mass is only rough, and the interpolation's noise can make it far too light.", "Coordinates of k are in the reciprocal axes of the conventional cell.", "The remaining notes are on the crystal's structure and ground state.", "In our tests on compounds of Rh, Ir, Pd, Pt or Au with oxygen or a halogen, the gap in r²SCAN was typically 30 to 50% narrower than HSE06's, which may itself be too wide."], "caution": "Some of these results are doubtful; see the notes after them.", "values": {"electron_mass_mₑ": "over 50", "electron_masses_by_direction_mₑ": {"in the ab plane": "over 50", "along c": 36}, "electron_density_of_states_mass_mₑ": 35, "effective_density_of_conduction_states_at_300_K_per_cm3": 5.2e+21, "conduction_bottom_at": "R", "distance_to_the_next_conduction_band_eV": 0.0, "hole_mass_mₑ": 43, "hole_masses_by_direction_mₑ": {"in the ab plane": 33, "along c": "over 50"}, "hole_density_of_states_mass_mₑ": 40, "effective_density_of_valence_states_at_300_K_per_cm3": 6.4e+21, "valence_top_at": "A", "distance_to_the_next_valence_band_eV": 0.0}, "structure": {"cell": {"a": 7.404, "c": 6.423}, "sites": [["Rb", "2a", 0, 0, 0], ["Rb", "4h", 0.1724, 0.6724, 0.5], ["Pd", "2d", 0, 0.5, 0], ["F", "2b", 0, 0, 0.5], ["F", "8k", 0.3652, 0.8652, 0.2119]], "relaxed_in": "r²SCAN", "starting_structure": "a calculated one from the Materials Project"}, "ground_state": {"method": "r²SCAN", "program": "dft", "energy_above_hull_meV_per_atom": 8, "magnetic_order": "none"}, "notes_on_the_results": {"notes": ["The conduction band comes within 0.02 eV of its bottom at a point near k = (0.3, 0.3, 0.5) too.", "Electrons, whose edge lies at R: 250 mₑ in the ab plane and 35.7 along c, with a harmonic mean of 84. Their band comes within 0.02 eV of that edge at a point near k = (0.3, 0.3, 0.5), where the gap counts as direct. Their density-of-states mass, with all bands and valleys, is 34.9 mₑ. Two bands meet at the edge.", "The valence band comes within 0.02 eV of its top at a point near k = (0.3, 0.3, 0.5) too.", "Holes, whose edge lies at A: 32.6 mₑ in the ab plane and 120 along c, with a harmonic mean of 43.2. Their band comes within 0.02 eV of that edge at a point near k = (0.3, 0.3, 0.5), where the gap counts as direct. Their density-of-states mass, with all bands and valleys, is 40.3 mₑ. Two bands meet at the edge.", "HSE06 puts a band edge in another valley, so the masses may differ from these.", "With spin–orbit coupling the valence top is at Z, so the holes' masses may differ from these.", "The interpolation failed our checks on a uniform k-mesh of 144 points, so these masses are from one of 1,134, with any finer points near the band edges."], "on_the_method": {"known_error": "We have no test on bands as narrow as its electrons' and holes', whose masses depend strongly on the functional, and whose real carriers often hop as small polarons."}}, "run_times": {"this_property": ["r²SCAN single point with band energies, 4 runs (18 atoms, 36 k-points): from 9 s (bands at 2 k-points) to 16 s (bands at 26 k-points) on 4 vCPUs (AMD EPYC), summing to 51 s.", "r²SCAN single point with band energies, 15 runs (18 atoms, 36 k-points): from 11 s (bands at 82 k-points) to 39 s (bands at 615 k-points) on 16 vCPUs (AMD EPYC), summing to 5.5 min.", "BoltzTraP2, band interpolation and Boltzmann transport, 2 runs (18 atoms, 10 bands): 6 s (72 irreducible k-points) and 7 s (453 irreducible k-points) on 4 vCPUs (AMD EPYC).", "BoltzTraP2, band interpolation and Boltzmann transport (18 atoms, 10 bands, 2,276 irreducible k-points): 3.3 min on 32 vCPUs (AMD EPYC).", "Together these used 3.3 vCPU-hours."]}}